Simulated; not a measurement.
{"formula": "Pt2Ge3", "space_group": "P6_3/mmc", "property": "plasma frequency and Fermi velocity", "method": {"name": "r²SCAN", "program": "The DFT code and BoltzTraP2 26.3.1", "known_error": "In our tests on 28 metals, its plasma frequencies missed the measured ones by 13% in the median and were mostly too high, most of all in the magnets Fe and FeSn, at 1.7 and 2.6 times the measured."}, "notes": ["BoltzTraP2 interpolated the bands from 280 irreducible k-points. The sums over the Fermi surface are at 300 K, without spin–orbit coupling. The plasma frequency is Drude's, unscreened. All electrons are taken to have one mean free path λ, which isn't calculated. Correlations that make electrons heavier are left out."], "caution": "The crystal's structure or ground state is in some doubt; see the notes after the results.", "values": {"plasma_frequency_eV": 5.51, "rms_fermi_velocity_1e5_m_per_s": 7.92, "resistivity_times_mean_free_path_1e-16_ohm_m2": 13.4, "lowest_plasma_frequency_eV": 4.48, "highest_plasma_frequency_eV": 5.96, "resistivity_times_mean_free_path_along_best_axis_1e-16_ohm_m2": 11.5, "resistivity_times_mean_free_path_along_worst_axis_1e-16_ohm_m2": 20.5}, "structure": {"cell": {"a": 4.058, "c": 12.465}, "sites": [["Pt", "4f", "1/3", "2/3", 0.1402], ["Ge", "2b", 0, 0, 0.25], ["Ge", "4f", "1/3", "2/3", 0.5678]], "relaxed_in": "r²SCAN", "starting_structure": "a calculated one from the Alexandria database"}, "ground_state": {"method": "r²SCAN", "program": "dft", "energy_above_hull_meV_per_atom": 53, "magnetic_order": "none"}, "notes_on_the_results": {"notes": ["The plasma frequency is 5.96 eV in the ab plane and 4.48 along c, with a root mean square of 5.51. On their own k-mesh, these sums have 0.33 states per eV and atom at the Fermi level.", "The resistivity times λ is 11.5 × 10⁻¹⁶ Ω m² in the ab plane and 20.5 along c, with a harmonic mean of 13.4.", "The remaining notes are on the crystal's structure and ground state.", "The crystal lies 53 meV per atom above another structure of this formula, one from the Materials Project in space group Pnma."]}, "run_times": {"this_property": ["r²SCAN single point with band energies (10 atoms, 400 k-points, bands at 57 k-points): 24 s on 4 vCPUs (AMD EPYC).", "r²SCAN single point with band energies, 4 runs (10 atoms, 400 k-points): from 12 s (bands at 120 k-points) to 17 s (bands at 320 k-points) on 16 vCPUs (AMD EPYC), summing to 57 s.", "BoltzTraP2, band interpolation and Boltzmann transport, 3 runs (10 atoms): from 9 s (7 bands, 57 irreducible k-points) to 10 s (8 bands, 280 irreducible k-points) on 4 vCPUs (AMD EPYC), summing to 29 s.", "Together these used 19 vCPU-minutes."]}}